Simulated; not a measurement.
{"material": "HfO2 with C on 12.5% of the cation sites, stress-free", "series": ["HfO2 with 4 X on cation sites, in a cell of 32 formula units, stress-free: the element X changes", "Fluorite oxides with 4 C on cation sites, in a cell of 32 formula units, stress-free: the host changes", "HfO2 with n C on cation sites, in a cell of 32 formula units, stress-free: the number n changes"], "method": "Plane-wave PAW DFT in our DFT code, with static nuclei, in a neutral periodic cell of 32 formula units, Hf28C4O64. Structures were searched with the learned potential PET-MAD, which also proposed the steps, and relaxed on r²SCAN+rVV10's forces at the k-point (¼, ¼, ¼). Values in r²SCAN, PBEsol and LDA are each relaxed again in that functional, on its own lattice, and HSE06's are single points on the r²SCAN+rVV10 structures. Energies, gaps and charges are taken on four k-points that include Γ, after a search for lower electronic states, which also tries spin in the main method, and in the others if the gap is narrow. A gap is between the last filled and the first empty level there, a defect's included. The smooth cutoff is centred at 570 eV, or 510 eV in HSE06. The cell's edges are free and its angles held, but for the monoclinic phase's own. The polar phase's long axis is a, its polar and spacer layers alternate along b, and its polar axis is c. Space groups are those of the pure oxides. Each phase was tested for a plateau by relaxing its atoms further, towards 0.001 eV/Å, and then its cell if they moved, and any fall of over 0.5 meV per formula unit was kept. The cations are in one fixed quasi-random arrangement. Coordinations are Hoppe's effective ones, with their weighted bond lengths. The search for the tetragonal phase leans against forms in which Hf and Zr lose their eighth bond, and of two searches for a sevenfold phase, one that keeps it whole is preferred to one that half collapses. Two cells' levels are lined up by the mean electrostatic potential at their O atoms. There is no vibrational, surface or interface energy.", "known_errors": ["The checks against measurements give mean differences, for r²SCAN+rVV10 unless another method is named. Our marks were set beforehand. A value's is in brackets, and changes between compositions or stresses have to be within 50% of their size, with 80% going the right way.", "The polar phase's lattice constants, against measured ones of HfO2 with Ce, Y or Zr and of ZrO2: 0.6% off on 16 values (mark 1%). This met our marks.", "The HSE06 gap, against a film of Hf0.5Zr0.5O2: 6% too high on 1 value (mark 10%). This met our marks.", "The tetragonal phase's energy over the monoclinic's at 0 K, against the heats of that change in hot HfO2 and ZrO2: 28% too high on 2 values (mark 30%); the change is 98% off. This missed our marks.", "Whether the dopants with which one lab found a high remanent polarisation (Y, La, Sr, Ba, Nd, Sm and Er) favour polar over monoclinic HfO2, at 6.25%, more than those with a low one (Al, Ga, In, Mg, Co and Ni): 42 of 42 pairs go the right way. This met our marks. The order within either group wasn't tested.", "Which way HfO2's phases move with more Y, Sr, Ba, Mg or Ce, against experiment: 5 of 6 go the right way. This met our marks. The wrong one is Mg's.", "Other dopants weren't checked, nor the effects of vacancies or strain.", "VASP's r²SCAN+rVV10 differs by 6% on 23 energies (of 36 meV per formula unit on average).", "In undoped crystals, on 33 energies (of 47 meV per formula unit on average), the differences from the RPA are 6% for r²SCAN+rVV10, 33% for r²SCAN, 13% for PBEsol, 35% for LDA and 50% for HSE06.", "A doped cell's stress-free phases are searched twice, the second time harder. So a lower form may remain.", "Another quasi-random arrangement of the dopants changed 84 energies between phases by 24% on average, and 28 meV per formula unit at most."], "energy_over_the_monoclinic_phase_meV_per_formula_unit": {"antipolar orthorhombic (Pbca)": {"r²SCAN+rVV10": 73.4, "r²SCAN": 91.1, "PBEsol": 83.7, "LDA": 70.6, "HSE06": 102.0, "methods_agree_on_the_sign": "yes"}}, "lowest_of_these": {"r²SCAN+rVV10": "monoclinic", "r²SCAN": "monoclinic", "PBEsol": "monoclinic", "LDA": "monoclinic", "HSE06": "monoclinic"}, "r²SCAN+rVV10_over_the_polar_phase_in_two_other_quasi_random_arrangements_searched_once_meV_per_formula_unit": [{"monoclinic": -8.4}, "no polar phase was found"], "phases": {"polar orthorhombic (Pca2₁)": {"search": "PET-MAD relaxed 27 starts, of which 0 kept this phase, and r²SCAN+rVV10 refined 2.", "not_found": "In r²SCAN+rVV10 it relaxed to a structure nearer to the tetragonal phase. It ended 0.57 Å rms from the pure tetragonal phase, with 23 atoms over 0.7 Å from its sites, and 32% of the way to the polar phase. That end lies at +51.6 meV per formula unit from the monoclinic phase."}, "monoclinic (P2₁/c)": {"search": "PET-MAD relaxed 67 starts, of which 67 kept this phase, and r²SCAN+rVV10 refined 3.", "r²SCAN+rVV10": {"a_b_c_A": [5.334, 5.121, 5.103], "angles_deg": [90.0, 90.0, 98.5], "volume_per_cation_site_A3": 34.47, "by_element": {"C": {"coordination": 3.0, "bond_A": 1.288, "bader_charge_e": 2.36}, "Hf": {"coordination": 6.3, "bond_A": 2.109, "bader_charge_e": 2.72}, "O": {"coordination": 2.8, "bond_A": 1.949, "bader_charge_e": -1.34}}}, "r²SCAN": {"a_b_c_A": [5.352, 5.145, 5.116], "angles_deg": [90.0, 90.0, 98.5]}, "PBEsol": {"a_b_c_A": [5.334, 5.129, 5.108], "angles_deg": [90.0, 90.0, 98.8]}, "LDA": {"a_b_c_A": [5.282, 5.074, 5.065], "angles_deg": [90.0, 90.0, 98.8]}, "gap_eV": {"r²SCAN+rVV10": 4.25, "r²SCAN": 4.31, "PBEsol": 3.73, "LDA": 3.61, "HSE06": 5.4}}, "antipolar orthorhombic (Pbca)": {"search": "PET-MAD relaxed 59 starts, of which 35 kept this phase, and r²SCAN+rVV10 refined 2.", "r²SCAN+rVV10": {"a_b_c_A": [5.221, 5.025, 5.061], "volume_per_cation_site_A3": 33.19, "by_element": {"C": {"coordination": 3.0, "bond_A": 1.288, "bader_charge_e": 2.36}, "Hf": {"coordination": 6.4, "bond_A": 2.119, "bader_charge_e": 2.72}, "O": {"coordination": 2.8, "bond_A": 1.957, "bader_charge_e": -1.34}}}, "r²SCAN": {"a_b_c_A": [5.237, 5.044, 5.077]}, "PBEsol": {"a_b_c_A": [5.223, 5.029, 5.062]}, "LDA": {"a_b_c_A": [5.175, 4.982, 5.013]}, "gap_eV": {"r²SCAN+rVV10": 3.95, "r²SCAN": 3.98, "PBEsol": 3.4, "LDA": 3.32, "HSE06": 5.1}}, "tetragonal (P4₂/nmc)": {"search": "PET-MAD relaxed 27 starts, of which 0 kept this phase, and r²SCAN+rVV10 refined 2.", "not_found": "In r²SCAN+rVV10 it distorted past our own limits for counting it as that phase. It ended 0.46 Å rms from the pure tetragonal phase, with 10 atoms over 0.7 Å from its sites, and 15% of the way to the antipolar phase. That end lies at +18.9 meV per formula unit from the monoclinic phase."}, "non-polar orthorhombic (Pbcn)": {"search": "PET-MAD relaxed 27 starts, of which 0 kept this phase, and r²SCAN+rVV10 refined 2.", "not_found": "In r²SCAN+rVV10 it relaxed to a structure nearer to the tetragonal phase. It ended 0.46 Å rms from the pure tetragonal phase, with 8 atoms over 0.7 Å from its sites, and 22% of the way to the Pbcn phase. That end lies at +54.8 meV per formula unit from the monoclinic phase."}}, "r²SCAN+rVV10_structure_of_the_polar_start's_end": {"cell_A": [[10.208, 0.0, 0.0], [0.0, 10.156, 0.0], [0.0, 0.0, 10.366]], "fractional_positions": {"C": "0.0614 0.8659 0.9749; 0.2510 0.3776 0.2441; 0.4194 0.4688 0.5812; 0.4502 0.7832 0.8170", "Hf": "0.9922 0.0080 0.5424; 0.0015 0.2242 0.2821; 0.0069 0.2370 0.7978; 0.0209 0.4833 0.0380; 0.9757 0.5138 0.5302; 0.0029 0.7301 0.2690; 0.9700 0.7393 0.7620; 0.2663 0.0187 0.2869; 0.2448 0.0010 0.7560; 0.2551 0.2075 0.0102; 0.2559 0.2360 0.5357; 0.2062 0.4978 0.7715; 0.2738 0.7289 0.0503; 0.2343 0.7377 0.4932; 0.5257 0.0078 0.0191; 0.5246 0.0141 0.5192; 0.5303 0.2480 0.2668; 0.4944 0.2695 0.7903; 0.4944 0.5039 0.0039; 0.4791 0.7671 0.2839; 0.7652 0.9993 0.2722; 0.7441 0.0377 0.7604; 0.7813 0.2377 0.0292; 0.7617 0.2681 0.5080; 0.7422 0.5103 0.2223; 0.6857 0.5656 0.7182; 0.7550 0.7691 0.0251; 0.7374 0.7408 0.4648", "O": "0.1511 0.1376 0.1711; 0.1278 0.1130 0.4201; 0.1261 0.1344 0.6609; 0.1334 0.1028 0.8934; 0.1879 0.3844 0.1342; 0.1821 0.3475 0.3425; 0.0737 0.3861 0.6549; 0.1373 0.3534 0.9087; 0.1326 0.6326 0.1443; 0.0980 0.6188 0.4123; 0.1171 0.6405 0.6530; 0.0537 0.5937 0.8811; 0.1055 0.8781 0.0862; 0.1480 0.8543 0.3401; 0.1529 0.8932 0.6090; 0.1464 0.8418 0.8791; 0.3999 0.1284 0.1398; 0.3798 0.1601 0.3876; 0.3708 0.0927 0.6272; 0.3835 0.0913 0.8834; 0.3741 0.3882 0.2399; 0.3684 0.4012 0.4916; 0.3129 0.3216 0.7210; 0.4042 0.3315 0.9640; 0.4204 0.6383 0.1351; 0.3667 0.6553 0.3883; 0.3539 0.5645 0.6324; 0.3163 0.5815 0.9180; 0.3511 0.8808 0.1645; 0.3812 0.9040 0.4257; 0.3951 0.8323 0.7170; 0.4152 0.8384 0.9281; 0.6431 0.1142 0.1578; 0.6299 0.1354 0.4051; 0.6226 0.1759 0.6567; 0.6243 0.1623 0.9127; 0.6214 0.3668 0.1179; 0.6704 0.3703 0.3571; 0.5301 0.4313 0.6257; 0.6005 0.4329 0.8498; 0.6591 0.6016 0.0613; 0.6359 0.6481 0.3139; 0.6101 0.6659 0.5795; 0.5290 0.6883 0.8236; 0.6070 0.8617 0.1300; 0.6254 0.8890 0.3774; 0.6642 0.9243 0.6177; 0.6776 0.9188 0.9057; 0.8848 0.1218 0.1548; 0.8747 0.1138 0.3974; 0.8801 0.1593 0.6400; 0.8713 0.1264 0.8904; 0.9018 0.3699 0.1708; 0.9364 0.3462 0.4300; 0.7943 0.4261 0.6222; 0.8896 0.3697 0.9227; 0.8913 0.6196 0.1152; 0.8638 0.6024 0.3677; 0.8650 0.6628 0.6128; 0.7977 0.6760 0.8451; 0.8529 0.8479 0.1876; 0.8981 0.8671 0.4295; 0.9113 0.9226 0.7057; 0.9423 0.8526 0.9449"}}, "run_times": ["one phase's search with PET-MAD, and its r²SCAN+rVV10 relaxations in our DFT code, 20 runs (96 atoms): 166 to 1,447 s each on 8 vCPUs (AMD EPYC, Intel Xeon).", "tighter r²SCAN+rVV10 relaxations of the phases in our DFT code, 6 runs (96 atoms): 90 to 317 s each on 8 vCPUs (Intel Xeon).", "r²SCAN+rVV10 single points in our DFT code, with a search for lower electronic states and Bader charges (96 atoms): 417 s on 16 vCPUs (AMD EPYC).", "the phases, bands and saddle relaxed again in r²SCAN, in our DFT code, with steps from PET-MAD (96 atoms): 107 s on 8 vCPUs (AMD EPYC).", "tighter r²SCAN relaxations of the phases in our DFT code (96 atoms): 303 s on 8 vCPUs (Intel Xeon).", "r²SCAN single points in our DFT code, with a search for lower electronic states (96 atoms): 114 s on 16 vCPUs (Intel Xeon 6975P-C).", "the phases, bands and saddle relaxed again in PBEsol, in our DFT code, with steps from PET-MAD (96 atoms): 176 s on 8 vCPUs (Intel Xeon).", "tighter PBEsol relaxations of the phases in our DFT code (96 atoms): 156 s on 8 vCPUs (Intel Xeon).", "PBEsol single points in our DFT code, with a search for lower electronic states (96 atoms): 34 s on 16 vCPUs (Intel Xeon 6975P-C).", "the phases, bands and saddle relaxed again in LDA, in our DFT code, with steps from PET-MAD (96 atoms): 322 s on 8 vCPUs (Intel Xeon).", "tighter LDA relaxations of the phases in our DFT code (96 atoms): 712 s on 8 vCPUs (Intel Xeon).", "LDA single points in our DFT code, with a search for lower electronic states (96 atoms): 39 s on 16 vCPUs (Intel Xeon 6975P-C).", "HSE06 single points in our DFT code, with a search for lower electronic states (96 atoms): 22 s on one H100.", "r²SCAN+rVV10 single points in our DFT code, with a search for lower electronic states (96 atoms): 77 s on 16 vCPUs (Intel Xeon 6975P-C)."]}